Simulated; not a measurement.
{"material": "amorphous SiO₂/largely crystalline HfO₂ with an oxide layer of 50% Ca and 50% Mg, at 10.9×10¹⁴ cations/cm²", "family": "thinner and thicker dipole layers between amorphous silica and largely crystalline hafnia", "design": {"dopant": "Ca", "codopant": "Mg", "share": 50, "cations": 12}, "added_cations_1e14_per_cm2": {"Ca": 5.44, "Mg": 5.44}, "method": "Learned potentials made this structure. NEP89 quenched the two films, and PET-MAD relaxed them, and then, with every mass set to 25 u, melted the middle of the stack at 5000 K, held it at 3200 K for 4.5 ps, cooled it to 1400 K in 9 ps and then to 100 K, and relaxed it. r²SCAN at 500 eV (PAW, Γ point, dipole correction) then relaxed it for up to 12 steps, towards 0.12 eV/Å. Atoms tagged 0 stayed where the potentials put them, and those tagged 2 moved as one body. The undoped stacks' and crystalline oxides' values were calculated beforehand in the DFT code, with the same PAW files. A threshold shift is the vacuum step of a blank, which is the same stack with a layer of HfO₂, less this stack's. The blank's layer has as many cations as this one. What HSE06 adds to the blank is taken from a blank with eight. No cell was tested for whether bonds still join the silica to the hafnia.", "check_against_measurements": "At this dose the method failed its check. With La, Al and Y, mean shifts from the blank were 0.37 V off, where predicting no shift gives 0.29, though the three came out in the measured order. From the stack with no layer, which wasn't the check's zero, they were 0.20 V off. The measured values were interpolated or scaled from other doses, and the other elements and quantities are unchecked at this one. No measured shift was compared for Ca. Measured with Mg alone, in other stacks: −0.2 V (Ritzenthaler et al., ICICDT 2015) and −0.5 V (Sato et al., VLSI Symposium 2008), both at unknown doses.", "limits": "There is no silicon channel, gate metal or fixed charge, and the layer was put at the interface by hand. The potentials have no explicit long-range electrostatics. PET-MAD's energies favour large dipoles more than r²SCAN's do, so it probably exaggerates differences between layers. The slab's free faces can set its gap. The melt's height is fixed by an assumed volume for each oxide, which the added thickness mostly repeats.", "note": "This is one small glass. Its step scatters from glass to glass by 0.6 to 1.2 V, depending on the layer, so only the mean of many is a prediction. A state's shares are as the DFT code divides it among the atoms, and another division would give other shares.", "zero_of_the_shifts": "The blank only adds HfO₂ to HfO₂, which should shift nothing, yet its vacuum step lies 0.41 ± 0.05 V from that of the stack with no layer, for an unknown cause. So the zero of these shifts is unsure by about that much, and those from the blank were mostly more negative than the measured ones.", "threshold_shift_of_all_cells_V": {"mean": -1.0, "standard_error": 0.08, "cells": 127, "mean_from_the_stack_with_no_layer": -0.579}, "r2SCAN": {"vacuum_step_hafnia_less_silica_eV": -0.103, "slab_gap_eV": 3.673, "highest_filled_state_shares": {"O": 0.94, "Si": 0.0, "Hf": 0.04, "Ca": 0.01, "Mg": 0.02}, "lowest_empty_state_shares": {"O": 0.61, "Si": 0.13, "Hf": 0.01, "Ca": 0.19, "Mg": 0.07}, "threshold_shift_V": -1.154, "largest_force_left_eV_per_angstrom": 0.736, "dopants": {"Ca": {"effective_coordination_number": 4.19, "oxygen_bond_angstrom": 2.314, "share_of_its_oxygens_on_Si": 0.5, "share_of_its_oxygens_on_Hf": 0.35}, "Mg": {"effective_coordination_number": 4.02, "oxygen_bond_angstrom": 2.009, "share_of_its_oxygens_on_Si": 0.35, "share_of_its_oxygens_on_Hf": 0.5}}, "Si_O_Si_bridges": 45, "oxygens_on_one_Si": 7, "O_O_bonds": 0}, "HSE06_on_that_structure": {"vacuum_step_hafnia_less_silica_eV": -0.152, "slab_gap_eV": 4.676}, "structure_from_the_learned_potentials": {"cell_angstrom": [10.5, 10.5, 29.0], "elements": "O Si Si O O Si Si O O Si O O Si O O O O O Si O O O O O O O O O Si O O Si O O O Si Si O O O Si O O O Si O O Si O O Si Si Si O Si O O O O Si O O Si Si Si O Si Si O O O O Hf Hf O Hf Hf O O O Hf Hf O O O O O O O O O O Hf O O O Hf Hf Hf O O O O O O Hf O Hf O O O O O O O O O Hf Hf Hf O O O Hf O O O Hf O O Hf Hf Hf O O Hf O O Hf O O Hf O Hf O O Ca O O Mg Mg O Ca O O O Mg O O Ca Ca Mg Ca O Mg O Mg Ca", "tags": "100010111110100100110000101010101110111100001000010111000110101000100110121112112212122212122221121221112221121211222221211111121211212222111122111111111111111111111111", "positions_angstrom": [[10.222, 0.061, 9.879], [2.773, 7.508, 6.014], [5.548, 6.995, 6.818], [3.584, 1.217, 7.759], [2.38, 1.785, 10.236], [3.217, 6.475, 8.524], [10.421, 5.164, 10.511], [1.927, 3.007, 12.765], [4.043, 10.309, 10.08], [4.383, 10.264, 11.684], [8.211, 2.36, 9.441], [2.497, 7.604, 7.613], [2.085, 1.73, 11.87], [8.548, 8.969, 5.856], [0.393, 4.509, 6.592], [1.797, 7.149, 12.08], [6.854, 7.806, 7.33], [10.115, 5.268, 8.955], [3.7, 1.278, 9.383], [6.816, 8.447, 11.009], [9.142, 8.653, 8.426], [6.147, 5.694, 6.056], [2.276, 0.732, 5.626], [8.913, 0.657, 7.393], [1.491, 4.926, 10.855], [10.33, 0.14, 5.249], [0.024, 9.029, 12.127], [8.212, 4.478, 7.3], [10.036, 10.43, 11.484], [4.796, 1.503, 5.476], [9.45, 3.992, 11.109], [2.027, 4.667, 6.546], [3.132, 6.888, 10.073], [8.463, 0.015, 11.853], [4.931, 2.27, 9.768], [0.05, 9.358, 8.846], [5.311, 3.835, 9.551], [4.453, 8.86, 12.539], [5.924, 0.359, 11.796], [3.779, 5.881, 12.614], [6.69, 4.342, 6.757], [7.545, 0.778, 5.132], [4.416, 7.71, 5.862], [2.776, 3.269, 6.136], [7.15, 9.966, 10.986], [5.593, 3.934, 7.899], [2.401, 5.958, 5.578], [9.656, 5.201, 7.408], [9.346, 6.672, 6.797], [7.814, 2.536, 12.294], [8.824, 0.057, 5.861], [2.842, 5.804, 11.291], [0.533, 7.754, 11.289], [0.833, 8.271, 9.774], [1.202, 10.078, 5.954], [2.55, 5.073, 8.034], [4.798, 6.534, 8.178], [9.948, 6.544, 11.235], [4.241, 4.764, 10.306], [6.364, 1.635, 5.89], [6.733, 4.204, 10.401], [6.475, 1.238, 7.472], [7.989, 3.197, 10.847], [3.366, 1.736, 6.243], [7.773, 1.135, 8.455], [0.888, 9.844, 7.544], [5.679, 8.417, 13.789], [8.456, 7.984, 7.122], [6.737, 3.186, 5.644], [6.357, 7.012, 13.392], [7.295, 10.495, 9.48], [1.851, 8.677, 5.36], [4.596, 3.143, 19.761], [4.577, 2.165, 23.442], [7.986, 1.73, 18.036], [8.111, 3.185, 19.754], [1.22, 8.394, 19.707], [2.826, 1.016, 23.866], [1.204, 6.941, 18.135], [10.273, 3.539, 15.335], [2.824, 10.082, 22.338], [6.329, 10.081, 22.337], [9.827, 6.796, 16.426], [4.576, 3.418, 21.86], [6.22, 7.284, 19.917], [6.328, 8.708, 23.807], [9.827, 8.707, 23.818], [8.087, 8.67, 21.855], [9.737, 2.024, 19.973], [2.824, 6.269, 23.867], [9.77, 9.88, 16.635], [4.576, 0.693, 22.051], [9.824, 4.827, 22.343], [8.076, 5.946, 22.047], [6.327, 1.016, 23.865], [2.821, 2.019, 19.706], [7.982, 8.332, 19.76], [4.576, 7.415, 23.438], [2.838, 5.652, 18.43], [1.068, 8.669, 21.855], [8.079, 3.42, 21.858], [6.28, 9.798, 20.272], [7.951, 7.012, 18.171], [2.82, 9.797, 20.215], [1.075, 0.696, 22.049], [2.823, 4.828, 22.345], [4.575, 5.943, 22.052], [0.965, 3.104, 19.727], [6.363, 2.009, 20.09], [6.328, 3.457, 23.813], [4.567, 4.471, 18.297], [8.078, 0.696, 22.046], [9.833, 7.322, 19.826], [1.061, 4.316, 18.025], [1.075, 3.418, 21.862], [2.822, 8.708, 23.806], [6.326, 6.268, 23.865], [8.078, 2.163, 23.44], [6.326, 4.829, 22.342], [6.255, 5.764, 18.328], [4.577, 8.668, 21.855], [4.487, 7.079, 18.018], [6.366, 4.552, 20.132], [6.301, 0.555, 18.693], [0.818, 1.596, 18.117], [1.627, 9.484, 17.988], [9.854, 9.806, 19.993], [8.078, 7.415, 23.438], [2.872, 7.201, 19.969], [9.822, 3.455, 23.816], [9.624, 0.442, 18.315], [2.852, 0.637, 18.213], [1.073, 7.416, 23.439], [2.765, 4.49, 20.178], [9.823, 6.264, 23.867], [9.826, 10.077, 22.34], [9.826, 1.012, 23.868], [1.074, 5.944, 22.051], [4.512, 8.414, 19.717], [8.221, 4.471, 18.189], [3.039, 5.58, 16.32], [9.786, 5.954, 18.337], [2.826, 3.458, 23.818], [1.075, 2.162, 23.444], [9.892, 4.578, 20.165], [0.504, 1.079, 12.102], [8.104, 8.359, 16.256], [6.445, 5.352, 16.378], [6.566, 9.67, 14.242], [0.633, 8.492, 16.522], [1.129, 2.756, 16.554], [6.165, 2.367, 15.011], [5.814, 6.546, 11.262], [4.556, 7.915, 14.873], [2.804, 1.684, 16.443], [3.247, 0.672, 12.418], [4.626, 2.225, 16.144], [1.854, 7.846, 15.174], [4.591, 9.847, 18.205], [0.984, 5.701, 15.42], [5.021, 5.542, 14.727], [3.436, 7.596, 16.374], [7.875, 3.522, 16.158], [4.856, 1.845, 18.047], [2.942, 7.774, 13.563], [7.74, 9.646, 18.213], [6.722, 1.191, 13.53], [10.21, 2.99, 13.209]]}, "structure_after_r2SCAN": {"cell_angstrom": [10.5, 10.5, 29.0], "elements": "O Si Si O O Si Si O O Si O O Si O O O O O Si O O O O O O O O O Si O O Si O O O Si Si O O O Si O O O Si O O Si O O Si Si Si O Si O O O O Si O O Si Si Si O Si Si O O O O Hf Hf O Hf Hf O O O Hf Hf O O O O O O O O O O Hf O O O Hf Hf Hf O O O O O O Hf O Hf O O O O O O O O O Hf Hf Hf O O O Hf O O O Hf O O Hf Hf Hf O O Hf O O Hf O O Hf O Hf O O Ca O O Mg Mg O Ca O O O Mg O O Ca Ca Mg Ca O Mg O Mg Ca", "tags": "100010111110100100110000101010101110111100001000010111000110101000100110121112112212122212122221121221112221121211222221211111121211212222111122111111111111111111111111", "positions_angstrom": [[10.263, 0.045, 9.889], [2.773, 7.508, 6.014], [5.548, 6.995, 6.818], [3.584, 1.217, 7.759], [2.403, 1.779, 10.23], [3.217, 6.475, 8.524], [10.435, 5.076, 10.495], [1.828, 2.993, 12.707], [4.04, 10.284, 10.017], [4.419, 10.228, 11.606], [8.163, 2.394, 9.399], [2.497, 7.604, 7.613], [2.147, 1.698, 11.871], [8.548, 8.969, 5.856], [0.393, 4.509, 6.592], [1.794, 7.018, 11.971], [6.854, 7.806, 7.33], [10.115, 5.268, 8.955], [3.713, 1.271, 9.376], [6.995, 8.443, 11.004], [9.142, 8.653, 8.426], [6.147, 5.694, 6.056], [2.276, 0.732, 5.626], [8.913, 0.657, 7.393], [1.512, 4.834, 10.773], [10.33, 0.14, 5.249], [-0.044, 8.879, 12.101], [8.212, 4.478, 7.3], [10.101, 10.328, 11.49], [4.796, 1.503, 5.476], [9.426, 3.921, 11.06], [2.027, 4.667, 6.546], [3.163, 6.876, 10.056], [8.545, 0.071, 11.843], [4.956, 2.256, 9.757], [0.05, 9.358, 8.846], [5.285, 3.83, 9.536], [4.446, 8.785, 12.388], [5.95, 0.331, 11.695], [3.845, 5.834, 12.507], [6.69, 4.342, 6.757], [7.545, 0.778, 5.132], [4.416, 7.71, 5.862], [2.776, 3.269, 6.136], [7.236, 9.981, 10.997], [5.593, 3.934, 7.899], [2.401, 5.958, 5.578], [9.656, 5.201, 7.408], [9.346, 6.672, 6.797], [7.663, 2.566, 12.234], [8.824, 0.057, 5.861], [2.894, 5.697, 11.188], [0.521, 7.646, 11.242], [0.807, 8.219, 9.742], [1.202, 10.078, 5.954], [2.55, 5.073, 8.034], [4.798, 6.534, 8.178], [9.932, 6.439, 11.222], [4.146, 4.691, 10.258], [6.364, 1.635, 5.89], [6.691, 4.261, 10.365], [6.475, 1.238, 7.472], [7.917, 3.219, 10.8], [3.366, 1.736, 6.243], [7.773, 1.135, 8.455], [0.888, 9.844, 7.544], [5.536, 8.534, 13.826], [8.456, 7.984, 7.122], [6.737, 3.186, 5.644], [6.45, 7.227, 13.522], [7.348, 10.49, 9.477], [1.851, 8.677, 5.36], [4.553, 2.568, 19.276], [4.527, 1.617, 22.932], [7.878, 1.164, 17.506], [8.008, 2.586, 19.24], [1.227, 7.84, 19.21], [2.776, 0.469, 23.356], [1.193, 6.36, 17.632], [10.114, 3.093, 15.042], [2.774, 9.534, 21.829], [6.279, 9.533, 21.827], [9.763, 6.047, 15.961], [4.527, 2.87, 21.35], [6.194, 6.774, 19.428], [6.279, 8.16, 23.297], [9.777, 8.159, 23.308], [8.038, 8.122, 21.345], [9.648, 1.456, 19.434], [2.774, 5.721, 23.357], [9.678, 9.215, 16.164], [4.527, 0.145, 21.541], [9.774, 4.279, 21.833], [8.026, 5.398, 21.537], [6.278, 0.468, 23.355], [2.735, 1.473, 19.213], [8.035, 7.844, 19.28], [4.526, 6.868, 22.929], [2.819, 5.093, 17.938], [1.018, 8.122, 21.345], [8.029, 2.872, 21.348], [6.22, 9.274, 19.749], [8.047, 6.418, 17.88], [2.761, 9.267, 19.7], [1.026, 0.149, 21.54], [2.773, 4.281, 21.835], [4.525, 5.395, 21.542], [0.89, 2.475, 19.254], [6.298, 1.437, 19.557], [6.278, 2.91, 23.303], [4.638, 3.839, 17.674], [8.029, 0.148, 21.537], [9.911, 6.77, 19.396], [0.998, 3.73, 17.603], [1.025, 2.87, 21.353], [2.772, 8.161, 23.297], [6.276, 5.72, 23.356], [8.029, 1.615, 22.93], [6.276, 4.282, 21.832], [6.253, 5.323, 17.973], [4.528, 8.12, 21.345], [4.405, 6.503, 17.606], [6.267, 4.001, 19.666], [6.219, -0.029, 18.118], [0.743, 0.937, 17.617], [1.797, 8.812, 17.374], [9.748, 9.256, 19.444], [8.028, 6.868, 22.928], [2.82, 6.663, 19.514], [9.772, 2.908, 23.307], [9.471, -0.133, 17.735], [2.808, 0.153, 17.658], [1.023, 6.869, 22.93], [2.818, 3.944, 19.651], [9.773, 5.716, 23.357], [9.777, 9.53, 21.83], [9.776, 0.464, 23.358], [1.024, 5.396, 21.541], [4.47, 7.894, 19.242], [8.08, 3.938, 17.733], [3.07, 4.897, 15.88], [9.815, 5.333, 17.959], [2.776, 2.91, 23.308], [1.026, 1.615, 22.935], [9.829, 4.003, 19.665], [0.673, 0.864, 12.114], [7.906, 7.319, 15.772], [6.616, 5.491, 15.969], [6.187, 9.942, 14.2], [0.468, 7.831, 16.105], [1.014, 2.256, 16.14], [5.81, 2.75, 14.75], [5.893, 6.658, 11.377], [4.384, 7.898, 14.772], [2.729, 1.342, 16.023], [3.392, 0.728, 12.391], [4.369, 2.437, 16.065], [1.791, 7.279, 14.878], [4.52, 9.236, 17.651], [1.08, 5.145, 14.941], [4.929, 5.346, 14.592], [3.236, 7.578, 16.282], [7.812, 3.505, 15.601], [4.715, 1.257, 17.593], [2.951, 7.574, 13.408], [7.639, 9.033, 17.677], [6.328, 1.343, 13.493], [10.046, 2.651, 12.995]]}, "run_times": ["melt and quench of 2 cells with the learned potential PET-MAD, 64 runs (168 atoms): 3,122 to 6,261 s each on 4 vCPUs (AMD EPYC, Intel Xeon).", "r²SCAN relaxation, 127 runs (168 atoms): 114 to 1,164 s each on 16 vCPUs (AMD EPYC, Intel Xeon).", "HSE06 single point, 4 runs (168 atoms): 612 to 856 s each on 16 vCPUs (AMD EPYC, Intel Xeon)."]}